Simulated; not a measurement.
{"formula": "SrInAs", "space_group": "P3m1", "property": "spin–orbit splittings at the band edges", "method": {"name": "r²SCAN with spin–orbit coupling", "program": "dft", "known_error": "In our tests on 11 semiconductors with no atom heavier than tellurium, r²SCAN's split-off energies were typically 5% under the measured ones (in Carrier and Wei, arXiv:cond-mat/0403409), while its gaps are usually too narrow, and its spin splittings have had only one test against measurement (Sakano et al., arXiv:1205.3005)."}, "notes": ["The bands, and so the gap, were made self-consistent with spin–orbit coupling, with no atom moved.", "Coordinates of k are in the reciprocal axes of the conventional cell."], "caution": "The crystal's structure or ground state is in some doubt; see the notes after the results.", "structure": {"cell": {"a": 4.298, "c": 5.556}, "sites": [["Sr", "1a", 0, 0, 0], ["In", "1b", "1/3", "2/3", 0.4421], ["As", "1c", "2/3", "1/3", 0.6719]], "relaxed_in": "r²SCAN+rVV10", "starting_structure": "a calculated one from the Alexandria database"}, "values": {"r²SCAN_gap_without_the_coupling_eV": 0.61, "r²SCAN_gap_with_the_coupling_eV": 0.56, "valence_top_at": "near k = (0.03, 0.02, 0.5)", "conduction_bottom_at": "near k = (0.39, 0, 0.15)", "valence_spin_splitting_meV": 42, "conduction_spin_splitting_meV": 27}, "ground_state": {"method": "r²SCAN+rVV10", "program": "dft", "energy_above_hull_meV_per_atom": 97, "magnetic_order": "none"}, "notes_on_the_results": {"notes": ["Without the coupling, neither edge is a threefold level that lies clear of the other bands, so no split-off energy is given.", "Spins at the valence edge: the band's two branches lie 42 meV apart. The edge lies 0.077 Å⁻¹ from A, where time reversal makes them meet, and 41 meV higher than the band there. The mean of the two branches is higher at the edge too, and without the coupling the edge already lies 0.08 Å⁻¹ from A. So it has been moved by something besides the splitting, and no linear coefficient describes it. Close to A the band's branches part by 2αk, with α of 0.37 eV Å across [0 0 1] and next to nothing along it, which doesn't count as the edge's.", "Spins at the conduction edge: the band's two branches lie 27 meV apart. The edge is a valley away from the k-points at which time reversal makes them meet, so it has no linear coefficient. Of such points the band comes nearest to the edge at A, 121 meV higher, near which its branches part by 2αk, with α of 0.72 eV Å across [0 0 1] and next to nothing along it.", "The remaining notes are on the crystal's structure and ground state.", "Another structure of this formula, one from Alexandria in space group Pnma, lies 83 meV per atom below the crystal.", "At its size, the gap in r²SCAN+rVV10 is typically 20 to 40% too narrow, by our tests, and can be under half the real one."]}, "run_times": {"this_property": ["r²SCAN single point, 2 runs (3 atoms): 2 s (108 k-points) and 4 s (525 k-points) on 4 vCPUs (AMD EPYC).", "r²SCAN single point with band energies, 5 runs (3 atoms, 288 k-points): from 4 s (bands at 27 k-points) to 7 s (bands at 172 k-points) on 4 vCPUs (AMD EPYC), summing to 23 s.", "r²SCAN+SOC single point with band energies (3 atoms, 240 k-points, with a search for the band edges over many further k-points): 11 s on 4 vCPUs (AMD EPYC).", "Together these used 2.7 vCPU-minutes."]}}